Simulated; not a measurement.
{"formula": "C30H24Cl6N4O8Zn2", "space_group": "P-1", "property": "effective masses", "method": {"name": "r²SCAN+rVV10 without spin–orbit coupling or phonons, as the bare bands' conductivity masses, averaged over each edge's carriers at 300 K", "program": "The DFT code and BoltzTraP2 26.3.1"}, "notes": ["A carrier's mass is the harmonic mean over directions.", "The distance to the next band is the least at one k-point, among the states within 0.1 eV of the edge.", "A density-of-states mass gives the effective density of states at 300 K, and can lie under the conductivity mass where a band isn't parabolic.", "Values are capped at 50 mₑ. A heavier mass is only rough, and the interpolation's noise can make it far too light.", "Coordinates of k are in the reciprocal axes of the conventional cell.", "The remaining notes are on the crystal's structure and ground state.", "The gap in r²SCAN+rVV10 is typically 20 to 30% too narrow, by our tests."], "caution": "Some of these results are doubtful; see the notes after them.", "values": {"electron_mass_mₑ": 23, "electron_masses_by_direction_mₑ": {"along a": 8.4, "at 18° from the normal to the ac plane": "over 50", "normal to the ab plane": "over 50"}, "electron_density_of_states_mass_mₑ": 9.9, "effective_density_of_conduction_states_at_300_K_per_cm3": 7.8e+20, "conduction_bottom_at": "zone-boundary point k = (0.5, 0, 0)", "distance_to_the_next_conduction_band_eV": 0.95, "hole_mass_mₑ": 40, "hole_masses_by_direction_mₑ": {"at 7° from [01−1]": 23, "at 11° from a": 47, "at 3° from [1−1−1]": "over 50"}, "hole_density_of_states_mass_mₑ": 12, "effective_density_of_valence_states_at_300_K_per_cm3": 1e+21, "valence_top_at": "zone-boundary point k = (0.5, 0.5, 0)", "distance_to_the_next_valence_band_eV": 0.0}, "structure": {"cell": {"a": 8.113, "b": 10.37, "c": 10.934, "alpha": 70.48, "beta": 78.1, "gamma": 72.79}, "sites": [["N", "2i", 0.1811, 0.3904, 0.0478], ["N", "2i", 0.2666, 0.7424, 0.5568], ["H", "2i", 0.0336, 0.2468, 0.0768], ["H", "2i", 0.0761, 0.9015, 0.4605], ["H", "2i", 0.1777, 0.4787, 0.1903], ["H", "2i", 0.0784, 0.3457, 0.9105], ["H", "2i", 0.2446, 0.2078, -0.0114], ["H", "2i", 0.2254, 0.089, 0.4195], ["H", "2i", 0.2259, 0.5429, 0.8704], ["H", "2i", 0.3218, 0.5424, 0.0029], ["H", "2i", 0.3522, 0.2331, 0.3938], ["H", "2i", 0.412, 0.4084, 0.9225], ["H", "2i", 0.3624, 0.9754, 0.1425], ["H", "2i", 0.4747, 0.595, 0.6422], ["Zn", "2i", 0.1183, 0.5978, 0.5945], ["C", "2i", 0.0663, 0.3231, 0.6227], ["C", "2i", 0.1298, 0.4018, 0.1677], ["C", "2i", 0.1306, 0.2915, 0.0038], ["C", "2i", 0.2165, 0.2381, 0.6978], ["C", "2i", 0.2014, 0.8778, 0.4938], ["C", "2i", 0.2402, 0.0942, 0.7621], ["C", "2i", 0.288, 0.9817, 0.4696], ["C", "2i", 0.2919, 0.4759, 0.9557], ["C", "2i", 0.3421, 0.3112, 0.6942], ["C", "2i", 0.3908, 0.0171, 0.8207], ["C", "2i", 0.4244, 0.7063, 0.5956], ["C", "2i", 0.4516, 0.9463, 0.5114], ["C", "2i", 0.4953, 0.227, 0.7519], ["C", "2i", 0.4803, 0.196, 0.4254], ["C", "2i", 0.5192, 0.0842, 0.8139], ["O", "2i", 0.0317, 0.3336, 0.2503], ["O", "2i", 0.0193, 0.5614, 0.3573], ["O", "2i", 0.0391, 0.2767, 0.5376], ["O", "2i", 0.3247, 0.4448, 0.64], ["Cl", "2i", 0.0788, 0.0104, 0.7757], ["Cl", "2i", 0.3433, 0.6906, 0.258], ["Cl", "2i", 0.4233, 0.8382, 0.9005]], "relaxed_in": "r²SCAN+rVV10", "starting_structure": "a measured one from the Crystallography Open Database"}, "ground_state": {"method": "r²SCAN+rVV10", "program": "dft", "energy_above_hull_meV_per_atom": 296, "magnetic_order": "none"}, "notes_on_the_results": {"notes": ["Electrons, whose edge lies at the zone-boundary point k = (0.5, 0, 0): 8.40 mₑ along a, 110 at 18° from the normal to the ac plane and 1700 normal to the ab plane, with a harmonic mean of 23.3. Their density-of-states mass, with all bands and valleys, is 9.87 mₑ. At the edge's own wavevector, the next band lies 1.03 eV higher. Among the states within 0.1 eV of the edge, that vertical distance falls to about 0.95 eV.", "Holes, whose edge lies at the zone-boundary point k = (0.5, 0.5, 0): 23.2 mₑ at 7° from [01−1], 46.7 at 11° from a and 90 at 3° from [1−1−1], with a harmonic mean of 39.7. Their density-of-states mass, with all bands and valleys, is 11.9 mₑ. At the edge's own wavevector, the next band lies 0.16 eV lower. Among the states within 0.1 eV of the edge, that vertical distance falls to zero.", "The remaining notes are on the crystal's structure and ground state.", "Its volume ends 7% smaller than in the measured structure from which it began. The calculation leaves out thermal and zero-point expansion."], "on_the_method": {"known_error": "We have no test on bands as narrow as its electrons' and holes', whose masses depend strongly on the functional, and whose real carriers often hop as small polarons."}}, "run_times": {"this_property": ["r²SCAN+rVV10 single point with band energies, 4 runs (74 atoms, 12 k-points): from 30 s (bands at 67 k-points) to 90 s (bands at 320 k-points) on 16 vCPUs (AMD EPYC), summing to 4.0 min.", "BoltzTraP2, band interpolation and Boltzmann transport (74 atoms, 3 bands, 65 irreducible k-points): 2 s on 4 vCPUs (AMD EPYC).", "Together these used 64 vCPU-minutes."]}}